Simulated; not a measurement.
{"formula": "In2TeO6", "space_group": "Pnnm", "property": "band gap under pressure", "method": {"name": "r²SCAN, from cells of slightly less and more volume with the shape and atoms relaxed, at 0 K", "program": "dft", "known_error": "In our tests of r²SCAN on nine mostly stiff crystals without moments, the gap's dE/d ln V was on average 1.0 eV from the measured one and its dE/dP 7 meV per GPa, though a soft crystal's error per GPa can be many times that."}, "notes": ["The slopes leave out spin–orbit coupling, which can change them.", "The remaining notes are on the crystal's structure and ground state.", "The gap of an oxide of Zn, Cd, In or tetravalent Sn in r²SCAN is often half the real one."], "structure": {"cell": {"a": 5.071, "b": 5.405, "c": 8.764}, "sites": [["In", "4e", 0, 0, 0.1959], ["Te", "2c", 0, 0.5, 0], ["O", "4g", 0.1925, 0.1966, 0], ["O", "8h", 0.2143, 0.653, 0.1576]], "relaxed_in": "r²SCAN", "starting_structure": "a calculated one from the Alexandria database"}, "values": {"gap_slope_with_pressure_meV_per_GPa": 51.6, "gap_slope_with_log_volume_eV": -5.58, "least_direct_gap_slope_with_log_volume_eV": -5.58, "hydrostatic_bulk_modulus_GPa": 108}, "ground_state": {"method": "r²SCAN", "program": "dft", "energy_above_hull_meV_per_atom": 40, "band_gap_eV": 2.36, "band_gap_with_spin_orbit_eV": 2.36, "magnetic_order": "none"}, "notes_on_the_results": {"notes": ["With 2% less and more volume (steps of 0.02 in ln V), and the shape and atoms relaxed, the pressure changes by +2.20 and −2.13 GPa, which is a bulk modulus of 108 GPa. Each 1% of volume changes a by 0.82%, b by 0.17% and c by 0.02%.", "The r²SCAN gap changes by +106 meV when squeezed and by −117 meV when stretched, so dE/d ln V is −5.58 eV and dE/dP is 51.6 meV per GPa.", "The gap stays direct, so the least direct gap has nearly the same slope.", "The remaining notes are on the crystal's structure and ground state.", "The crystal lies 40 meV per atom above another structure of this formula, one from the Materials Project in space group P321."]}, "run_times": {"this_property": ["r²SCAN relaxation in a fixed cell, 6 runs (18 atoms, 150 k-points): from 10 s (2 steps) to 20 s (5 steps) on 16 vCPUs (AMD EPYC), summing to 85 s.", "r²SCAN single point with band energies, 3 runs (18 atoms, 36 k-points, bands at 36 k-points): 19 to 20 s each on 4 vCPUs (AMD EPYC), summing to 59 s.", "Together these used 27 vCPU-minutes."]}}